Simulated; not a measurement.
{"formula": "Ca2FePt2", "space_group": "Immm", "property": "altermagnetism and spin splitting", "method": {"name": "r²SCAN", "program": "dft", "known_error": "Its classing of a given order agreed with a second analysis for all 137 antiferromagnets in our tests, so it is as sure as the calculated order and structure."}, "notes": ["The values leave out spin–orbit coupling.", "The remaining notes are on the crystal's structure and ground state.", "r²SCAN puts the magnetic metals Cr, Fe and Co too low in energy beside many of their compounds, so one that has been made can seem unstable, most of all where that element is among its competing phases.", "r²SCAN can give a metal moments that are too large, or that the real one lacks, and can choose the wrong order."], "structure": {"cell": {"a": 4.182, "b": 5.616, "c": 8.867}, "sites": [["Ca", "4i", 0, 0, 0.2982], ["Fe", "2b", 0, 0.5, 0.5], ["Pt", "4g", 0, 0.2613, 0]], "relaxed_in": "r²SCAN", "starting_structure": "a calculated one from the Alexandria database"}, "values": {"is_altermagnet": false, "largest_spin_moment_within_a_sphere_μB": 3.14}, "ground_state": {"method": "r²SCAN", "program": "dft", "energy_above_hull_meV_per_atom": 49, "magnetic_order": "antiferromagnetic"}, "notes_on_the_results": {"notes": ["In the calculated order, spins are parallel out to 5.62 Å, and opposed in all of the Fe–Fe pairs at 5.65 Å and in none at 7.00 Å. The real crystal's pattern can be another.", "It isn't an altermagnet, since a translation takes one spin's atoms to the other's, which makes the two spins' bands the same at every k-point. None of the orders that were searched is one."]}}